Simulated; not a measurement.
{"formula": "LaNiAlN", "space_group": "P4/nmm", "property": "relaxed structure and formation energy", "method": {"name": "r²SCAN", "program": "dft", "known_error": "On compounds other than oxides and halides in our tests, it missed measured formation enthalpies by 0.06 eV per atom and volumes by 1.6% on average. Its competing phases and elements may have used any of our builds. Put on one zero, their energies agreed within 0.13 meV per atom in nine of ten, but about one magnetic run in fifty ended in another state."}, "notes": ["A learned potential took the relaxation's first steps, and DFT finished it. No distortion of lower symmetry was looked for, except any that an order of spins or orbitals brings, so the crystal may be unstable against one.", "The hull is built from a list of measured and predicted phases of these elements, in the same method. Most of those were relaxed by a learned potential and then loosely by DFT, which in a few left the potential's cell as it was.", "In our tests the cohesive energies of 22 transition metals missed by 0.4 eV per atom on average, and a compound carries its elements' errors in proportion.", "The states at the Fermi level are averaged over about 0.1 eV.", "Our list of phases has no other structure of this formula, so none was compared."], "values": {"formation_energy_eV_per_atom": -0.996, "energy_above_hull_meV_per_atom": 108, "cohesive_energy_eV_per_atom": 5.24, "band_gap_eV": 0.0, "states_at_fermi_level_per_eV_per_atom": 0.37, "unenhanced_sommerfeld_coefficient_mJ_per_K2_per_mol_of_atoms": 0.88, "density_g_per_cm3": 6.15, "volume_Å3_per_atom": 16.11, "magnetic_order": "none", "dimensions_of_bonding": 3, "is_polar": false, "nearest_neighbours_Å": {"Al–N": 1.89, "Ni–Al": 2.36, "La–N": 2.46}, "neighbours": {"La": "5 N (1 at 2.46 and 4 at 2.70 Å), 4 Al at 3.21 Å, 4 Ni at 3.67 Å and 8 La (4 at 3.74 and 4 at 3.81 Å)", "Ni": "4 Al at 2.36 Å and 4 Ni at 2.69 Å", "Al": "1 N at 1.89 Å, 4 Ni at 2.36 Å and 4 La at 3.21 Å", "N": "1 Al at 1.89 Å and 5 La (1 at 2.46 and 4 at 2.70 Å) [NAlLa₅ octahedron]"}, "shortest_distances_of_other_pairs_Å": {"Al–Al": 3.81}, "lowest_mixture_of_other_formulas": [{"formula": "NiAl", "space_group": "Pm-3m", "share_of_atoms": 0.5, "formation_energy_eV_per_atom": -0.676, "structure_is_from": "the Materials Project"}, {"formula": "LaN", "space_group": "I4mm", "share_of_atoms": 0.5, "formation_energy_eV_per_atom": -1.531, "structure_is_from": "our own calculations"}], "energy_above_that_mixture_meV_per_atom": 108}, "structure": {"origin_choice": 2, "cell": {"a": 3.809, "c": 8.886}, "sites": [["La", "2c", 0.25, 0.25, 0.3536], ["Ni", "2a", 0.75, 0.25, 0], ["Al", "2c", 0.25, 0.25, 0.843], ["N", "2c", 0.25, 0.25, 0.6306]], "relaxed_in": "r²SCAN", "before_relaxation": {"source": "a calculated one from the Alexandria database", "space_group": "P4/nmm", "origin_choice": 2, "cell": {"a": 3.818, "c": 8.932}, "sites": [["La", "2c", 0.25, 0.25, 0.3547], ["Ni", "2a", 0.75, 0.25, 0], ["Al", "2c", 0.25, 0.25, 0.8409], ["N", "2c", 0.25, 0.25, 0.6283]]}}, "notes_on_the_results": {"notes": ["Through its 5 N, La shares edges with 8 La, and corners with 4 La (La–N–La 174°). That count leaves out Ni and Al.", "The formation energy is relative to double hcp La, ferromagnetic fcc Ni, fcc Al and N₂ molecules.", "The LaN in the mixture lies 12 meV per atom below a measured form, which is in space group Fm-3m (COD 1537959).", "No lower state came from starting with parallel or opposed spins."]}, "run_times": {"relaxation_and_ground_state": ["The learned potential PET-OMat, first guess at the structure, which DFT may not use (8 atoms): 8 s on 4 vCPUs (Intel Xeon).", "r²SCAN single point, 8 runs: from 7 s (8 atoms, 256 k-points, light settings) to 18 s (8 atoms, 256 k-points, spin-polarised, light settings) on 4 vCPUs, summing to 97 s.", "r²SCAN single point, 2 runs (16 atoms, 128 k-points, spin-polarised, light settings): 11 to 13 s each on 16 vCPUs (AMD EPYC).", "r²SCAN relaxation (8 atoms, 294 k-points, 6 steps): 11 s on 4 vCPUs (AMD EPYC).", "r²SCAN single point with band energies (8 atoms, 384 k-points, bands at 164 k-points): 21 s on 4 vCPUs (Intel Xeon).", "Together these used 16 vCPU-minutes."]}}